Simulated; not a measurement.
{"formula": "BaRhIrGe2", "space_group": "I-4m2", "property": "orbital make-up of the electronic states", "method": {"name": "r²SCAN, with Löwdin's projections of the states", "program": "our DFT code", "known_error": "In our tests on 61 crystals, our DFT code and VASP agreed within 0.05 eV on a centre and 1 point on a share nine times in ten, but another choice of orbitals often changes a share by 10 to 60% of itself, and typically moves a centre by 0.1 eV, or by 0.3 for an early metal's d and 0.7 for a metal's p."}, "notes": ["Our DFT code projects the states on free atoms' orbitals, made orthogonal by Löwdin's method, and our own script averages over energy, so counts and shares are approximate.", "A shell's centre is the mean energy of the middle 80% of its filled states, over all its element's atoms, and its marks are the means around their 10% and 90% points. Its count includes its share of the bonds, so a formally empty shell has one too.", "Energies are from the Fermi level, and states are counted down to −12 eV, or −17 for Ba 5p, Ge 4s and Ge 4p. A shell may have gaps between its marks, so its centre is a mean and needn't be a level. Weight in a distant band can pull a mark far out, and the centre too.", "Densities of states are of both spins, and are converged to about 5%, except beside narrow peaks and in dips. Those at the Fermi level are averaged over about 0.1 eV, so beside a steep edge they take in its tail.", "The rest of the states lies in shells that aren't named, such as most elements' outer s, or in no orbital, as between the atoms. Most metals' empty p shells aren't projected on, so their neighbours' counts and shares take in part of that weight.", "The empty d shell of Ba is projected on for the shares, and not for the counts.", "The d shell of Ba is wide enough to take in part of the neighbours' states, so its weight at the Fermi level can be too high.", "These states are calculated without spin–orbit coupling, which would split Ba 5p and Ir 5d."], "structure": {"cell": {"a": 4.188, "c": 12.196}, "sites": [["Ba", "2a", 0, 0, 0], ["Rh", "2c", 0, 0.5, 0.25], ["Ir", "2d", 0, 0.5, 0.75], ["Ge", "4e", 0, 0, 0.3526]], "relaxed_in": "r²SCAN", "starting_structure": "a calculated one from the Open Quantum Materials Database"}, "values": {"filled_shells": {"Ba 5p": {"electrons_per_atom": 6.0, "centre_eV": -13.84, "lower_mark_eV": -14.2, "upper_mark_eV": -13.0}, "Rh 4d": {"electrons_per_atom": 8.4, "centre_eV": -2.91, "lower_mark_eV": -5.1, "upper_mark_eV": -1.4}, "Ir 5d": {"electrons_per_atom": 8.1, "centre_eV": -3.14, "lower_mark_eV": -5.4, "upper_mark_eV": -1.4}, "Ge 4s": {"electrons_per_atom": 1.6, "centre_eV": -9.02, "lower_mark_eV": -10.3, "upper_mark_eV": -3.2}, "Ge 4p": {"electrons_per_atom": 3.0, "centre_eV": -3.47, "lower_mark_eV": -5.9, "upper_mark_eV": -1.0}}, "states_at_the_fermi_level_per_eV_per_atom": 0.21, "mean_states_per_eV_per_atom_in_ranges_from_the_fermi_level": {"−1.5 to 0 eV": 0.43, "−0.3 to 0 eV": 0.22, "0 to 0.3 eV": 0.25, "0 to 1.5 eV": 0.57}, "shares_at_the_fermi_level_percent": {"Ge 4p": 34, "Rh 4d": 19, "Ir 5d": 18, "Ba 5d": 14, "Ge 4s": 7, "the rest": 9}, "states_at_the_fermi_level_per_eV_per_atom_of_its_element": {"Ba 5d": 0.15, "Rh 4d": 0.2, "Ir 5d": 0.19, "Ge 4s": 0.036, "Ge 4p": 0.18}}, "ground_state": {"method": "r²SCAN", "program": "our DFT code", "energy_above_hull_meV_per_atom": 0, "magnetic_order": "none"}, "notes_on_the_results": {"notes": ["Within 1.5 eV of the Fermi level the density of states, per eV and atom and averaged over about 0.1 eV, is highest (0.90) at the lower end of that range. Within 1.5 eV of the Fermi level it is lowest (0.21) at −0.05 eV."]}, "run_times": {"this_property": ["Our DFT code, r²SCAN single point with density of states, 2 runs (5 atoms, 9×9×9 k-mesh, 17×17×17 k-mesh for the density of states): 22 to 23 s each on 16 vCPUs (AMD EPYC).", "Of these, the runs added for the analysis of the shells (methods run: r²SCAN) used 5.9 vCPU-minutes.", "Of these, the runs added for the analysis of the Fermi level (methods run: r²SCAN) used 6.1 vCPU-minutes.", "A calculation may also rest on runs that weren't added for it."]}}